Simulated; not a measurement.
{"formula": "Pb2(VO)3(SeO3)5", "space_group": "Pnma", "property": "a calculation that gave no result", "of": "relaxed structure and ground state", "method": {"name": "optB86b-vdW", "program": "VASP 6.6.1", "in_general": "The crystal is relaxed with density functional theory in VASP, a plane-wave PAW code, using optB86b-vdW, a nonlocal van der Waals functional, with spin. DFT starts from a learned potential's guess (PET-MAD or PET-OMat) where that lies near the starting structure, and from the starting structure too where the guess goes far. A few collinear magnetic orders are tried wherever a moment survives, and the relaxation keeps the starting symmetry unless such an order lowers it. All this is at 0 K, for perfectly ordered crystals, without zero-point energy, spin–orbit coupling or a Hubbard U. VASP gives the energies, forces and stresses, and our own optimiser moves the atoms and the cell, with the stress corrected for the finite cutoff."}, "notes": ["Its times may leave out other runs that it had begun."], "structure": {"relaxed_in": null, "starting_structure": "a measured one from the Crystallography Open Database", "before_relaxation": {"space_group": "Pnma", "cell": {"a": 17.013, "b": 10.71, "c": 9.059}, "sites": [["Pb", "4c", 0.1918, 0.25, 0.1327], ["Pb", "4c", 0.2823, 0.25, 0.644], ["V", "4c", 0.4787, 0.25, 0.5202], ["V", "8d", 0.1573, 0.5075, 0.4729], ["Se", "4c", 0.0622, 0.25, 0.6052], ["Se", "8d", 0.0455, 0.0188, 0.1835], ["Se", "8d", 0.1869, 0.519, 0.8268], ["O", "4c", 0.0421, 0.25, 0.7823], ["O", "4c", 0.4294, 0.25, 0.3704], ["O", "8d", 0.058, 0.1164, 0.0352], ["O", "8d", 0.0869, 0.605, 0.4687], ["O", "8d", 0.0887, 0.6137, 0.1181], ["O", "8d", 0.1191, 0.0821, 0.2867], ["O", "8d", 0.1292, 0.1309, 0.6037], ["O", "8d", 0.2156, 0.5633, 0.6531], ["O", "8d", 0.2422, 0.6227, 0.9207], ["O", "8d", 0.2488, 0.6019, 0.3646]]}}, "notes_on_the_results": {"notes": ["It was stopped before it finished."]}, "run_times": {"this_calculation": ["The learned potential PET-OMat, first guess at the structure, which DFT may not use (112 atoms): 21 s on 4 vCPUs (AMD EPYC).", "VASP, optB86b-vdW single point, 12 runs (112 atoms): from 41 min (4 k-points, spin-polarised, light settings) to 3.3 h (32 k-points, spin-polarised) on 32 vCPUs, summing to 16 h.", "The learned potential PET-OMat, finite-difference Hessian to precondition DFT's relaxation (112 atoms): 40 s on 4 vCPUs (AMD EPYC).", "VASP, optB86b-vdW relaxation (112 atoms, 8 k-points, spin-polarised, 8 steps): 7.9 h on 32 vCPUs (AMD EPYC).", "VASP, optB86b-vdW single point with band energies, unfinished (112 atoms, 18 k-points, spin-polarised): 10 h on 32 vCPUs (AMD EPYC).", "Together these used 1081 vCPU-hours."]}}